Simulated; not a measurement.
{"formula": "In2O3", "space_group": "Ia-3", "property": "point defect", "of": {"defect": "Sn on In's site", "site": ["In", "8a", 0, 0, 0]}, "method": {"name": "HSE06 supercell at one k-point, with the atoms relaxed from where r²SCAN left them after a search in PBEsol, and corrected for its size, with r²SCAN's changes of energy in a larger supercell of 160 atoms", "program": "VASP 6.6.1, with our DFT code for the band gap and the permittivities, and pydefect 0.10.1 for the correction", "known_error": "Twenty donors' levels were 0.13 eV from measured ones on average, but the eight deeper than 0.1 eV were 0.3 off and the worst 1.2; those tests had no larger supercell and no relaxation in the hybrid."}, "notes": ["A DX centre isn't ruled out, since the search has missed that deep state of charge −1 in other such donors. Only the nearest neighbours are listed, so longer bonds may be left out. An element's sites are numbered in the order in which the structure lists them.", "The remaining notes are on the crystal's structure and ground state.", "The gap of an oxide of Zn, Cd, In or tetravalent Sn in r²SCAN is often half the real one."], "caution": "Some of these results are doubtful; see the notes after them.", "values": {"host_band_gap_eV": 2.6, "stable_charges": [1, 0], "transition_levels": [{"charges": "+1/0", "above_valence_band_eV": 2.57, "below_conduction_band_eV": 0.03, "kind": "shallow donor"}]}, "structure": {"cell": {"a": 10.158}, "sites": [["In", "8a", 0, 0, 0], ["In", "24d", 0.2839, 0, 0.25], ["O", "48e", 0.0954, 0.1402, 0.6321]], "relaxed_in": "r²SCAN", "starting_structure": "a measured one from the Crystallography Open Database"}, "ground_state": {"method": "r²SCAN", "program": "our DFT code", "energy_above_hull_meV_per_atom": 0, "magnetic_order": "none"}, "notes_on_the_results": {"notes": ["Charges from +1 to −1 were calculated, in a supercell of 80 atoms whose images lie 10.2 Å apart. There, at one mean-value k-point, away from Γ, VASP relaxed 18 defect structures with PBEsol, and then, with r²SCAN, the best at each charge that the defect held. A relaxation stops, often at its first step in the second functional, once it is predicted to gain under 4 meV more in the first or 8 meV in the second, and that gain is counted. One that runs out of steps may have up to 50 meV left. The size correction (after Kumagai and Oba) uses a static permittivity of 10.5. Each of two sites of In had its own search through the charges. The numbers here are for the site In1, on which the defect costs least in r²SCAN, to within 0.05 eV, at a charge of +1.", "VASP then relaxed the perfect cell and two of the defect's structures in HSE06, on the same lattice. The perfect cell's atoms hardly moved. The valence-band top is the perfect cell's highest level, moved by r²SCAN's step from its k-point to the true top, and the gap of 2.6 eV is HSE06's by our DFT code.", "With r²SCAN, VASP also relaxed the states that are stable or nearly so in a larger supercell, of 160 atoms whose images lie 14.4 Å apart, and corrected them likewise. That changed their energies by −0.03 eV at +1. HSE06 wasn't run in that cell, and its energies at those charges are given the same changes.", "As the Fermi level rises through the gap, the defect's charge goes from +1 to 0. (+1/0) is shallow: no deeper state of its electron was found, and a hydrogen-like model with a calculated band mass of 0.21 free-electron masses binds it by roughly 0.026 eV. No negative state was found to be stable in the gap.", "Counting from the valence-band top, the study from r²SCAN's energies, in the same gap, has (+1/0) shallow, about 0.026 eV from the conduction-band bottom by a hydrogen-like model.", "At a charge of +1, it has 6 O at 2.09 Å, where In had 6 O at 2.18 Å.", "In HSE06 some of the charge is in a band at a charge of 0, so that state is left out.", "The defect's own relaxation in HSE06 gained 0.01 eV at +1.", "The levels on the other site are only for information, and are from r²SCAN's energies in the first supercell, counted from HSE06's valence-band top. On In2 it costs 0.05 eV more in mid-gap, and has (+1/0) shallow, about 0.026 eV from the conduction-band bottom by a hydrogen-like model.", "These further numbers aren't settled. A state at a charge of 0 isn't counted, since some of the charge is in a band. If it is counted, then by HSE06's own states, at +1 and 0, (+1/0) lies 0.59 eV inside the conduction band. The energy of so spread an electron depends on the cell. At its one k-point, the perfect crystal's lowest empty level lies 0.94 eV above the conduction-band bottom, and the electron gains up to 0.12 eV by exchange with itself.", "A shallow level's depth isn't the hybrid's own, since the model takes its mass and permittivity from the study in r²SCAN. HSE06 often makes so wide a gap too narrow, by a few tenths of an eV or, in the widest, by over 2 eV, so levels may lie further from one edge or both than is given, and one just inside the true gap may be missed."]}, "run_times": {"this_property": ["Our DFT code, r²SCAN single point (40 atoms, 3×3×3 k-mesh): 7 s on 4 vCPUs (AMD EPYC).", "Our DFT code, HSE06 single point with band energies (40 atoms, 3×3×3 k-mesh, bands at 4 k-points): 1.7 min on 32 vCPUs (AMD EPYC).", "Our DFT code, r²SCAN single point with band energies (40 atoms, 32 k-points, bands at 4 k-points): 18 s on 4 vCPUs (AMD EPYC).", "Our DFT code, r²SCAN DFPT Γ-point phonons, permittivity and Born charges with their ground state (40 atoms, 3×3×3 k-mesh, 3×3×3 k-mesh for the density and further k-points of its own for the field's response): 2.6 min on 16 vCPUs (AMD EPYC).", "pydefect, finite-size charge corrections, 18 runs: 2 to 3 s each on 4 vCPUs, summing to 37 s.", "Its runs, timed or not, include those on the perfect crystal, and the semilocal search for the defect's structures."]}}